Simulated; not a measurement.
{"formula": "C16H11F3N2O3", "space_group": "P-1", "property": "orbital make-up of the electronic states", "method": {"name": "r²SCAN+rVV10, with Löwdin's projections of the states", "program": "our DFT code", "known_error": "In our tests on 61 crystals, our DFT code and VASP agreed within 0.05 eV on a centre and 1 point on a share nine times in ten, but another choice of orbitals often changes a share by 10 to 60% of itself, and typically moves a centre by 0.1 eV, or by 0.3 for an early metal's d and 0.7 for a metal's p."}, "notes": ["Our DFT code projects the states on free atoms' orbitals, made orthogonal by Löwdin's method, and our own script averages over energy, so counts and shares are approximate.", "A shell's centre is the mean energy of the middle 80% of its filled states, over all its element's atoms, and its marks are the means around their 10% and 90% points. Its count includes its share of the bonds, so a formally empty shell has one too.", "Energies are from the valence-band top, and states are counted down to −12 eV. A shell may have gaps between its marks, so its centre is a mean and needn't be a level. Weight in a distant band can pull a mark far out, and the centre too.", "The shares of the highest filled and the lowest empty state are means over any states that are degenerate with them. Those within 0.3 eV can differ, since a flatter band nearby can outweigh that state.", "The rest of the states lies in shells that aren't named, such as most elements' outer s, or in no orbital, as between the atoms.", "The remaining notes are on the crystal's structure and ground state.", "In a crystal of molecules, the gap in r²SCAN+rVV10 was typically 35 to 45% narrower than by G₀W₀ in our tests."], "caution": "Some of these results are doubtful; see the notes after them.", "structure": {"cell": {"a": 7.037, "b": 9.912, "c": 11.087, "alpha": 70.45, "beta": 69.85, "gamma": 78.98}, "sites": [["C", "2i", 0.0039, 0.3397, 0.2233], ["C", "2i", 0.0698, 0.0186, 0.2322], ["C", "2i", 0.0851, 0.1377, 0.12], ["C", "2i", 0.0887, 0.3438, 0.4186], ["C", "2i", 0.1314, 0.5338, 0.7928], ["C", "2i", 0.1441, 0.3004, 0.3018], ["C", "2i", 0.163, 0.8867, 0.2159], ["C", "2i", 0.1881, 0.1284, 0.9906], ["C", "2i", 0.2208, 0.315, 0.4936], ["C", "2i", 0.2721, 0.8761, 0.087], ["C", "2i", 0.2813, -0.003, 0.9752], ["C", "2i", 0.3371, 0.2298, 0.261], ["C", "2i", 0.3391, 0.6239, 0.1671], ["C", "2i", 0.4103, 0.2416, 0.4534], ["C", "2i", 0.4529, 0.7865, 0.4622], ["C", "2i", 0.4688, 0.1997, 0.337], ["H", "2i", -0.0124, 0.0285, 0.3318], ["H", "2i", 0.0588, 0.5996, 0.5507], ["H", "2i", 0.1529, 0.7942, 0.3033], ["H", "2i", 0.1972, 0.2231, 0.9046], ["H", "2i", 0.1786, 0.3488, 0.5836], ["H", "2i", 0.1759, 0.6141, 0.212], ["H", "2i", 0.3655, -0.0142, 0.8765], ["H", "2i", 0.3871, 0.2019, 0.1678], ["H", "2i", 0.4096, 0.6173, 0.2429], ["H", "2i", 0.4092, 0.5388, 0.1203], ["H", "2i", 0.3829, 0.8559, 0.6951], ["O", "2i", 0.1837, 0.4348, 0.744], ["O", "2i", 0.2068, 0.5366, 0.8947], ["O", "2i", 0.3759, 0.7553, 0.0611], ["N", "2i", 0.0094, 0.726, 0.8627], ["N", "2i", 0.1324, 0.6578, 0.9334], ["F", "2i", 0.2808, 0.8687, 0.5024], ["F", "2i", 0.3956, 0.6633, 0.4633], ["F", "2i", 0.455, 0.1459, 0.6678]], "relaxed_in": "r²SCAN+rVV10", "starting_structure": "a measured one from the Crystallography Open Database"}, "values": {"filled_shells": {"C 2p": {"electrons_per_atom": 2.7, "centre_eV": -5.29, "lower_mark_eV": -10.1, "upper_mark_eV": -1.2}, "H 1s": {"electrons_per_atom": 0.7, "centre_eV": -5.91, "lower_mark_eV": -10.1, "upper_mark_eV": -3.1}, "O 2p": {"electrons_per_atom": 4.3, "centre_eV": -4.53, "lower_mark_eV": -8.7, "upper_mark_eV": -1.0}, "N 2p": {"electrons_per_atom": 2.8, "centre_eV": -6.06, "lower_mark_eV": -11.2, "upper_mark_eV": -1.4}, "F 2p": {"electrons_per_atom": 5.2, "centre_eV": -6.35, "lower_mark_eV": -9.9, "upper_mark_eV": -4.5}}, "shares_within_0.3_eV_of_the_valence_band_top_percent": {"C 2p": 56, "O 2p": 25, "N 2p": 16, "H 1s": 1, "F 2p": 1, "the rest": 1}, "shares_within_0.3_eV_of_the_conduction_band_bottom_percent": {"N 2p": 49, "C 2p": 38, "O 2p": 9, "F 2p": 1, "the rest": 3}, "shares_of_the_highest_filled_state_percent": {"C 2p": 50, "N 2p": 26, "O 2p": 22, "F 2p": 1, "the rest": 2}, "shares_of_the_lowest_empty_state_percent": {"N 2p": 46, "C 2p": 42, "O 2p": 7, "F 2p": 1, "the rest": 3}}, "ground_state": {"method": "r²SCAN+rVV10", "program": "our DFT code", "energy_above_hull_meV_per_atom": 363, "magnetic_order": "none"}, "notes_on_the_results": {"notes": ["What a shell has below the lowest energy that is counted, as in the 2s bands of N, O and F, is left out, so its count can be short. That limit may run through a band here, so the marks and centres of C 2p, H 1s and N 2p may depend on it.", "The remaining notes are on the crystal's structure and ground state.", "Its volume ends 9% smaller and its cell's a ends 6% shorter than in the measured structure from which it began. The calculation leaves out thermal and zero-point expansion."]}, "run_times": {"this_property": ["Our DFT code, r²SCAN+rVV10 single point with density of states (70 atoms, 36 k-points, 324-point k-mesh for the density of states): 3.2 min on 16 vCPUs (AMD EPYC)."]}}